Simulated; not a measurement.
{"fragment": "SiI", "formula": "SiI", "face": "Mo(321)", "about": "Part of a network of reactions for the thermal atomic layer deposition of Mo on itself. The slab was cut from the crystal at rev-vdW-DF2's lattice (a = 3.149 Å), and is 8.2 Å thick, with its lowest 45% of atoms held. It has narrow (110) terraces, between close-packed steps. In rev-vdW-DF2's tests of this slab with Cl, CO and an adatom, a finer k-mesh than the energies' moved an energy of adsorption by up to 0.02 eV (0.9%), a wider cell (where the site was the same) by 0.010 eV (0.5%), and more held layers by 0.007 eV (0.4%), where the percentages are of those energies' mean size.", "method": "Plane-wave PAW DFT. rev-vdW-DF2 made the structures and vibrations, from starts that learned potentials proposed, and r²SCAN+rVV10, optB88-vdW and RPBE are single points on those structures. optB88-vdW is close kin to rev-vdW-DF2, so their agreement shows little, and RPBE has no dispersion, so it binds large fragments too weakly. A star marks what is adsorbed. Each fragment is alone in its cell on a clean face, where a film that grows is crowded and rough. Energies are electronic, with no zero-point energy unless they say so. The slab is Mo66, with its lowest 30 atoms held, in a cell of 1.11 nm² by 25 Å, with a dipole correction. Its k-mesh is 2×2 shifted for structures and 3×3 for energies, which are extrapolated from a Gaussian smearing of 0.2 eV. Each energy had a search for lower electronic states. rev-vdW-DF2's also tested for a magnet, and the other methods have spin only where it found one. Free molecules and solids were relaxed in rev-vdW-DF2 too, in cells and meshes of their own, and each method has one cutoff for them and the slab. Atoms count as bonded within 1.22 times the sum of their covalent radii plus 0.1 Å, and hollows of different stacking aren't told apart. Wavenumbers are with the slab held still, so by the reduced mass the stretch of a bond to one of its atoms is too low, by up to about half where that atom is much the lighter.", "search": "The learned potential PET-MAD relaxed 40 starts, which were made by docking it at random sites. It then tried 16 changes to the lowest. Another learned potential relaxed 48 more starts. DFT relaxed 1 of the proposed structures.", "known_errors": ["Against 9 binding energies of H, O and small molecules on Ru, Rh and Ir, derived from measurements, the mean absolute error was 0.33 eV (29% of the mean size) in rev-vdW-DF2, 0.49 (43%) in r²SCAN+rVV10, 0.33 (29%) in optB88-vdW and 0.29 (25%) in RPBE. In rev-vdW-DF2, all of them were too strong. RPBE's error is mostly that of NH₃ and two alkanes, which it binds too weakly or not at all. In rev-vdW-DF2, 7 differences between them of over 0.2 eV (0.61 on average) were 25% off, and 100% had the right sign. So rev-vdW-DF2 missed our pass mark (0.2 eV and 25%, with differences under 50% off and 85% right in sign). Trends between faces are barely tested. No measured case had a halogen, a precursor or a large ligand, or was on Mo or a compound.", "A random 75 early fragments were searched again, about three times as hard and from another seed. In rev-vdW-DF2 that found a state over 0.1 eV lower (3% of a mean formation energy) in 6 of them, by at most 0.8 eV. The larger ones among them had had about 50 to 65 starts on PET-MAD, where later ones have 112."], "first_starts_that_became_something_else_on_PET-MAD": {"I* + Si*": 34}, "formation_energy_eV": {"reaction": "SiH4(g) + HI(g) → SiI* + 2.5 H2(g)", "rev-vdW-DF2": -2.2, "r²SCAN+rVV10": -2.34, "optB88-vdW": -2.14, "RPBE": -1.78, "range": "0.56 eV, 26% of their mean size (0.20 eV without RPBE)", "signs": "agree"}, "in_rev-vdW-DF2": {"bonded": "Si to 4 Mo", "bonds_to_the_slab_Å": {"Si1–Mo(s)": [2.46, 2.48, 2.75, 2.85]}, "own_bonds_Å": {"Si1–I2": 2.48}, "bader_charge_e": -0.42, "bader_charges_e": {"Si1": 0.05, "I2": -0.47}, "work_function_eV": {"clean": 4.45, "with_it": 4.84}, "d_band_centre_of_the_bonded_atoms_when_clean_eV": -0.18, "largest_move_of_a_slab_atom_Å": 0.1, "wavenumbers_cm-1": "18 19 103 128 219 437", "structure_Å": "Si1 0.00 0.00 1.40; I2 -0.79 -0.57 3.69; Mo(s) -1.22 0.19 -0.75; Mo(s) 0.80 -1.66 -0.63; Mo(s) 1.89 0.70 0.00; Mo(s) -0.19 2.51 0.07"}, "run_times": ["a search for a fragment's poses with the learned potential PET-MAD (68 atoms): 270 s on 16 vCPUs (Intel Xeon).", "relaxations with a learned potential, and not DFT (68 atoms): 6 s on one shared H100.", "rev-vdW-DF2 relaxation of a slab, 2 runs (66 to 68 atoms): 29 to 139 s each on 16 vCPUs (AMD EPYC, Intel Xeon).", "rev-vdW-DF2 single point on a slab, with a search for lower electronic states, 3 runs (66 to 68 atoms): 16 to 333 s each on 16 vCPUs (AMD EPYC).", "r²SCAN+rVV10 single point on a slab, with a search for lower electronic states, 2 runs (66 to 68 atoms): 117 to 212 s each on 16 vCPUs (AMD EPYC).", "optB88-vdW single point on a slab, with a search for lower electronic states, 2 runs (66 to 68 atoms): 36 to 113 s each on 16 vCPUs (AMD EPYC, Intel Xeon).", "RPBE single point on a slab, with a search for lower electronic states, 2 runs (66 to 68 atoms): 34 to 148 s each on 16 vCPUs (AMD EPYC, Intel Xeon).", "rev-vdW-DF2 force constants of an adsorbate by finite differences in the DFT code (68 atoms): 174 s on 16 vCPUs (AMD EPYC)."]}